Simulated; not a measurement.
{"formula": "Au5Sb", "space_group": "P-62m", "property": "band gap", "method": {"name": "HSE06, without phonons or spin–orbit coupling, but for the values that name the coupling", "program": "dft", "known_error": "In our tests HSE06 closed several narrow gaps, of up to 0.3 eV, and an optical one of 0.75 eV. A zero can also be false where the real crystal has a lower symmetry."}, "structure": {"cell": {"a": 5.267, "c": 4.686}, "sites": [["Au", "2c", "1/3", "2/3", 0], ["Au", "3g", 0.3455, 0, 0.5], ["Sb", "1a", 0, 0, 0]], "relaxed_in": "r²SCAN", "starting_structure": "a calculated one from the Alexandria database"}, "values": {"band_gap_eV": 0.0, "band_gap_with_spin_orbit_eV": 0.0}, "ground_state": {"method": "r²SCAN", "program": "dft", "energy_above_hull_meV_per_atom": 83, "band_gap_eV": 0.0, "band_gap_with_spin_orbit_eV": 0.0, "magnetic_order": "none"}, "notes_on_the_results": {"notes": ["When HSE06 is made self-consistent with spin–orbit coupling, there is still no gap."]}, "run_times": {"this_property": ["HSE06 single point with band energies (6 atoms, 150 k-points, bands at 7 k-points): 45 s on 16 vCPUs (Intel Xeon).", "r²SCAN+SOC single point with band energies (6 atoms, 7×7×7 k-mesh, with a search for the band edges over many further k-points): 17 s on 16 vCPUs (Intel Xeon).", "HSE06+SOC single point with band energies (6 atoms, 150 k-points, bands at 3 k-points): 3.2 min on 16 vCPUs (AMD EPYC).", "Together these used 68 vCPU-minutes."]}}